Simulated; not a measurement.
{"formula": "BaZnTe2O7", "space_group": "Ama2", "property": "surface energy and band edges", "of": {"face": "(0 1 0)", "termination": "Ba, with 2 O at 0.84 Å beneath it as cut"}, "method": {"name": "r²SCAN on a slab, with HSE06 for the band edges that are marked so", "program": "dft", "known_error": "In our tests on ten faces, ionisation energies were on average 0.4 eV off in HSE06 and 0.8 in r²SCAN, and up to 1.1 and 1.7 too low (MgO), and seven faces' affinities 0.3 and 0.4 eV off on average, and up to 0.9 and 1.2; the surface energy is untested."}, "notes": ["The band edges are the crystal's own, and leave out the face's states in the gap.", "The cut breaks 19.6 Ba–O (2.83 to 2.99 Å) bonds per nm², for the two new faces together.", "The slab is bare and stoichiometric. A learned potential (PET-OMat) chose its cut and starting positions, from which r²SCAN relaxed it, with its middle held. A reconstruction may have been missed.", "The values leave out spin–orbit coupling.", "The remaining notes are on the crystal's structure and ground state.", "The gap of an oxide of Zn, Cd, In or tetravalent Sn in r²SCAN is often half the real one."], "structure": {"cell": {"a": 5.56, "b": 15.405, "c": 7.323}, "sites": [["Ba", "4b", 0.25, 0.2105, 0], ["Zn", "4b", 0.25, 0.1152, 0.4838], ["Te", "4b", 0.25, 0.4223, 0.7385], ["Te", "4b", 0.25, 0.4266, 0.2547], ["O", "4a", 0, 0, 0.1287], ["O", "4b", 0.25, 0.3654, 0.4985], ["O", "4b", 0.25, 0.4841, 0.9669], ["O", "8c", 0.006, 0.1443, 0.6894], ["O", "8c", 0.0061, 0.3442, 0.8092]], "relaxed_in": "r²SCAN", "starting_structure": "a measured one from the Crystallography Open Database", "slab": {"atoms": 66, "thickness_A": 23.1, "surface_cell": {"a": 5.56, "b": 7.32, "gamma": 90.0}}}, "values": {"surface_energy_J_per_m2": 0.54, "ionisation_energy_eV": 4.98, "electron_affinity_eV": 2.54, "ionisation_energy_hse06_eV": 5.89, "electron_affinity_hse06_eV": 2.32, "gap_at_face_eV": 2.31, "filled_surface_states_above_valence_top_eV": 0.13, "tensile_surface_stress_averaged_over_directions_N_per_m": -0.8, "outer_atoms_move_out_from_slab_middle_A": {"Ba": -0.51}}, "ground_state": {"method": "r²SCAN", "program": "dft", "energy_above_hull_meV_per_atom": 0, "magnetic_order": "none"}, "run_times": {"this_property": ["The learned potential PET-OMat, first guess at the structure, which DFT may not use (22 atoms): 14 s on 4 vCPUs (AMD EPYC).", "The learned potential PET-OMat, screening and relaxations of candidate slabs, 5 runs (at most 128 atoms): from 71 s (1 face) to 9.6 min (13 faces) on 16 vCPUs, summing to 20 min.", "r²SCAN relaxation in a fixed cell, 2 runs (9 k-points, cell with vacuum): 26 s (44 atoms, 7 steps) and 39 s (66 atoms, 5 steps) on 16 vCPUs (AMD EPYC).", "r²SCAN single point, 7 runs: from 18 s (22 atoms, 48 k-points) to 55 s (44 atoms, 12 k-points, cell with vacuum) on 4 vCPUs (AMD EPYC), summing to 3.6 min.", "r²SCAN single point, 15 runs: from 28 s (66 atoms, 12 k-points, cell with vacuum) to 8.7 min (132 atoms, 30 k-points, cell with vacuum) on 16 vCPUs (AMD EPYC), summing to 38 min.", "r²SCAN single point with band energies (66 atoms, 12 k-points, bands at 22 k-points, cell with vacuum): 69 s on 16 vCPUs (AMD EPYC).", "r²SCAN single point with band energies, 2 runs (22 atoms, bands at 1 k-point): 13 s (32 k-points) and 20 s (36 k-points) on 4 vCPUs (AMD EPYC).", "HSE06 single point with band energies (22 atoms, 36 k-points, bands at 2 k-points): 51 s on 16 vCPUs (AMD EPYC).", "HSE06 single point (44 atoms, 6 k-points, cell with vacuum): 70 s on 16 vCPUs (AMD EPYC).", "Together these used 17 vCPU-hours.", "These runs were for 6 cuts of its faces together."]}}